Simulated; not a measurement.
{"formula": "CdS", "space_group": "F-43m", "property": "point defect", "of": {"defect": "interstitial H"}, "method": {"name": "HSE06 supercell at one k-point, with the atoms relaxed from where r²SCAN left them after a search in PBEsol, and corrected for its size, with r²SCAN's changes of energy in a larger supercell of 128 atoms", "program": "VASP 6.6.1, with our DFT code for the band gap and the permittivities, and pydefect 0.10.1 for the correction", "known_error": "Hydrogen's levels were 0.09 eV from measured ones on average in eight semiconductors; those tests had no larger supercell and no relaxation in the hybrid."}, "notes": ["Charges from +1 to −1 were calculated, in a supercell of 54 atoms whose images lie 12.5 Å apart. There, at one mean-value k-point, away from Γ, VASP relaxed eleven defect structures with PBEsol, and then, with r²SCAN, the best at each charge that the defect held. A relaxation stops, often at its first step in the second functional, once it is predicted to gain under 4 meV more in the first or 8 meV in the second, and that gain is counted. One that runs out of steps may have up to 50 meV left. The size correction (after Kumagai and Oba) uses a static permittivity of 9.1.", "Only the nearest neighbours are listed, so longer bonds may be left out.", "A shallow level's depth isn't the hybrid's own, since the model takes its mass and permittivity from the study in r²SCAN.", "The remaining notes are on the crystal's structure and ground state.", "The gap in r²SCAN is typically 20 to 30% too narrow, by our tests."], "caution": "Some of these results are doubtful; see the notes after them.", "values": {"host_band_gap_eV": 2.11, "stable_charges": [1, 0], "transition_levels": [{"charges": "+1/0", "above_valence_band_eV": 2.08, "below_conduction_band_eV": 0.03, "kind": "shallow donor"}]}, "structure": {"cell": {"a": 5.878}, "sites": [["Cd", "4a", 0, 0, 0], ["S", "4c", 0.25, 0.25, 0.25]], "relaxed_in": "r²SCAN", "starting_structure": "a measured one from the Crystallography Open Database"}, "ground_state": {"method": "r²SCAN", "program": "our DFT code", "energy_above_hull_meV_per_atom": 0, "magnetic_order": "none"}, "notes_on_the_results": {"notes": ["VASP then relaxed the perfect cell and three of the defect's structures in HSE06, on the same lattice. The perfect cell's atoms hardly moved. The valence-band top is the perfect cell's highest level, moved by r²SCAN's step from its k-point to the true top, and the gap of 2.1 eV is HSE06's by our DFT code.", "With r²SCAN, VASP also relaxed the states that are stable or nearly so in a larger supercell, of 128 atoms whose images lie 16.6 Å apart, and corrected them likewise. That changed their energies by 0.00 eV at +1, −0.01 eV at 0 and −0.06 eV at −1. HSE06 wasn't run in that cell, and its energies at those charges are given the same changes.", "As the Fermi level rises through the gap, the defect's charge goes from +1 to 0. (+1/0) is shallow: no deeper state of its electron was found, and a hydrogen-like model with a calculated band mass of 0.17 free-electron masses binds it by roughly 0.027 eV. No negative state was found to be stable in the gap (though the crossing (+1/−1) lies only 0.08 eV inside the conduction band).", "Counting from the valence-band top, the study from r²SCAN's energies, in the same gap, has (+1/−1) at 2.04 eV.", "At a charge of +1, it has 1 S at 1.33 Å.", "At a charge of −1 it can rearrange, but the best such structure that was found misses being stable by 0.19 eV where it comes nearest: it has 4 Cd at 2.06 to 2.50 Å.", "The defect's own relaxation in HSE06 gained 0.00 eV at +1, 0.02 eV at 0 and 0.01 eV at −1.", "From H₂ gas at 1000 K and 1 bar, whatever else that would form, H⁺ costs 0.05 eV with the Fermi level at the valence-band top.", "Another form of this crystal is 3 meV per atom lower, so this one may be unstable to a distortion that this supercell can't hold."]}, "run_times": {"this_property": ["Our DFT code, r²SCAN single point (2 atoms, 6×6×6 k-mesh): 3 s on 4 vCPUs (AMD EPYC).", "Our DFT code, HSE06 single point (2 atoms, 6×6×6 k-mesh): 4 s on 16 vCPUs (AMD EPYC).", "Our DFT code, r²SCAN single point with band energies (2 atoms, 7×7×7 k-mesh, bands at 4 k-points): 4 s on 4 vCPUs (AMD EPYC).", "Our DFT code, r²SCAN DFPT Γ-point phonons, permittivity and Born charges with their ground state (2 atoms, 7×7×7 k-mesh, 9×9×9 k-mesh for the density and further k-points of its own for the field's response): 11 s on 4 vCPUs (AMD EPYC).", "pydefect, finite-size charge corrections, 15 runs: 2 to 4 s each on 4 vCPUs (AMD EPYC), summing to 36 s.", "Its runs, timed or not, include those on the perfect crystal, and the semilocal search for the defect's structures."]}}